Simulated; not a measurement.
{"formula": "BaRhAgSn2", "space_group": "I-4m2", "property": "relaxed structure and formation energy", "method": {"name": "r²SCAN", "program": "dft", "known_error": "On alloys and other crystals with few anions or none in our tests, it missed measured formation enthalpies by 0.05 eV per atom and volumes by 1.5% on average. Its competing phases and elements may have used any of our builds. Put on one zero, their energies agreed within 0.13 meV per atom in nine of ten, but about one magnetic run in fifty ended in another state."}, "notes": ["A learned potential took the relaxation's first steps, and DFT finished it. No distortion of lower symmetry was looked for, except any that an order of spins or orbitals brings, so the crystal may be unstable against one.", "The values with spin–orbit coupling rest on a further run, with no atom moved. All the others leave it out.", "The hull is built from a list of measured and predicted phases of these elements, in the same method. Most of those were relaxed by a learned potential and then loosely by DFT, which in a few left the potential's cell as it was.", "In our tests the cohesive energies of 22 transition metals missed by 0.4 eV per atom on average, and a compound carries its elements' errors in proportion.", "The states at the Fermi level are averaged over about 0.1 eV.", "The formation energy is relative to bcc Ba, fcc Rh, fcc Ag and grey Sn.", "Our list of phases has no other structure of this formula, so none was compared.", "r²SCAN puts grey tin, the reference for Sn, about 0.1 eV per atom too far below white tin, the metal (against the real difference in Mehl et al., arXiv:2010.07168). So a metal's formation energy can be about 0.1 eV too high for each Sn atom, as our fit to measured intermetallics also finds, with a wide scatter. That changes its energy above the hull only where elemental Sn is a competing phase."], "structure": {"cell": {"a": 4.774, "c": 11.256}, "sites": [["Ba", "2a", 0, 0, 0], ["Rh", "2c", 0, 0.5, 0.25], ["Ag", "2d", 0, 0.5, 0.75], ["Sn", "4e", 0, 0, 0.3623]], "relaxed_in": "r²SCAN", "before_relaxation": {"source": "a calculated one from the Open Quantum Materials Database", "space_group": "I-4m2", "cell": {"a": 4.799, "c": 11.415}, "sites": [["Ba", "2a", 0, 0, 0], ["Rh", "2c", 0, 0.5, 0.25], ["Ag", "2d", 0, 0.5, 0.75], ["Sn", "4e", 0, 0, 0.3638]]}}, "values": {"formation_energy_eV_per_atom": -0.454, "energy_above_hull_meV_per_atom": 105, "cohesive_energy_eV_per_atom": 3.83, "band_gap_eV": 0.0, "states_at_fermi_level_per_eV_per_atom": 0.72, "unenhanced_sommerfeld_coefficient_mJ_per_K2_per_mol_of_atoms": 1.7, "density_g_per_cm3": 7.58, "volume_Å3_per_atom": 25.66, "magnetic_order": "none", "formation_energy_with_spin_orbit_eV_per_atom": -0.454, "band_gap_with_spin_orbit_eV": 0.0, "states_at_fermi_level_with_spin_orbit_per_eV_per_atom": 0.72, "dimensions_of_bonding": 3, "is_polar": false, "nearest_neighbours_Å": {"Ag–Sn": 2.7, "Rh–Sn": 2.7, "Ba–Rh": 3.69}, "neighbours": {"Ba": "4 Rh at 3.69 Å, 4 Ag at 3.69 Å and 8 Sn at 3.71 Å [2 more Sn at 4.08 Å]", "Rh": "4 Sn at 2.70 Å, 4 Ag at 3.38 Å and 4 Ba at 3.69 Å", "Ag": "4 Sn at 2.70 Å, 4 Rh at 3.38 Å and 4 Ba at 3.69 Å", "Sn": "2 Rh at 2.70 Å, 2 Ag at 2.70 Å, 1 Sn at 3.10 Å and 4 Ba at 3.71 Å [1 more Ba at 4.08 Å]"}, "lowest_mixture_of_other_formulas": [{"formula": "BaRhSn2", "space_group": "Cmcm", "share_of_atoms": 0.8, "formation_energy_eV_per_atom": -0.699, "structure_is_by_analogy": true}, {"formula": "Ag", "share_of_atoms": 0.2}], "energy_above_that_mixture_meV_per_atom": 105}, "notes_on_the_results": {"notes": ["No lower state came from starting with parallel or opposed spins."]}, "run_times": {"relaxation_and_ground_state": ["The learned potential PET-MAD, first guess at the structure, which DFT may not use (5 atoms): 14 s on 4 vCPUs (AMD EPYC).", "r²SCAN single point, 9 runs: from 5 s (5 atoms, 75 k-points, spin-polarised) to 43 s (10 atoms, 128 k-points, spin-polarised, light settings) on 4 vCPUs, summing to 2.0 min.", "r²SCAN single point (10 atoms, 128 k-points, spin-polarised, light settings): 32 s on 16 vCPUs (Intel Xeon).", "r²SCAN relaxation (5 atoms, 288 k-points, 5 steps): 10 s on 4 vCPUs (AMD EPYC).", "r²SCAN relaxation (5 atoms, 864 k-points, 5 steps): 18 s on 16 vCPUs (Intel Xeon).", "r²SCAN single point with band energies (5 atoms, 400 k-points, bands at 153 k-points): 38 s on 4 vCPUs (Intel Xeon).", "r²SCAN single point with density of states (5 atoms, 147 k-points, 1,176-point k-mesh for the density of states): 25 s on 4 vCPUs (Intel Xeon).", "r²SCAN+SOC single point with density of states (5 atoms, 147 k-points, 1,176-point k-mesh for the density of states): 15 s on 16 vCPUs (AMD EPYC).", "Together these used 31 vCPU-minutes."]}}